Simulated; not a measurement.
{"title": "The residual resistivity of Rh (fcc) with I on sites of Rh, 2.9 for each 100 of all its sites", "composition, at.%": {"Rh": 97.1, "I": 2.9}, "the perfect crystal": "Rh (fcc), Fm-3m (225)", "series": ["The residual resistivity of Rh (fcc) with I on sites of Rh", "The residual resistivity of Rh (fcc) with defects, about 3 for each 100 of all the crystal's sites", "The residual resistivity of metals with I on sites of the host, about 3 for each 100 of all the crystal's sites"], "method": "The Kubo–Greenwood formula, summed by our own script on the levels and velocities of plane-wave PAW DFT in VASP 6.6.1, in r²SCAN, PBEsol and LDA, all on structures that PBEsol relaxed at 400 eV on 2×2×2 k-points. Each method has one self-consistent run on each cell, on 8 other inequivalent k-points, at 400 eV, with a Gaussian smearing of 0.1 eV and the PBE PAW datasets Rh and I. The runs have no spin, and no moments were tried. A periodic cell conducts perfectly by itself, so each one's conductivity, as a mean over directions, was summed with an added scattering rate η of 0.1 to 0.5 eV (a Lorentzian's half width), and fitted to 1/(ρ + aη) + cη. The result is the cells' mean ρ, and the extrapolation is our own. The atoms are at rest, so it leaves out phonons, as well as grain boundaries, surfaces, spin–orbit coupling and localisation beyond the cell.", "structures found by": "Three supercells of different shapes each had 208 Rh sites. In each, 6 random Rh atoms were replaced by I. Each cell was shaken and relaxed on the learned potential PET-MAD, and PBEsol then relaxed its atoms and its cell. The disorder is frozen in, and wasn't annealed. We didn't calculate whether the crystal would hold so much, or would hold it in this form, so a real film may instead have other defects, clusters or a second phase.", "our tests": "We compared about 680 of our results with about 3 defects for each 100 sites, in PBEsol, with the dilute limit by another method and program, which they needn't match exactly. In hosts with ample carriers, about 530 defects with no spin gave a median of 0.99 times that limit, with four fifths between 0.78 and 1.22 times, and all between 0.3 and 2.5. Another 70 weak scatterers, whose limit is under 5 µΩ·cm, gave 0.8 to 2.3 times, and 34 that were run with spin 0.2 to 1.9. In semimetals and other hosts with few carriers, 46 gave 0.1 to 3.3 times. That leaves out the cases that we call unresolved and ten whose guests lay in another place, and no larger amount was compared. The functionals share these errors, so their spread is no bound on them.", "lab check": "This method narrowly passed its lab check on crystals. r²SCAN (or PBEsol, for three with moments) was off by a factor of 1.32 on average, where our limit for passing is 1.35, against the measured residual resistivities of 21 crystals with 2 to 26% of vacancies or solutes. It gave 0.6 to 1.3 times the measured value, but 3.5 times for one nitride whose perfect crystal is unstable. It put in the right order all ten pairs that differ only in amount, and whose measured values differ by over 20%. None had interstitials or exchanged atoms, and none was of NiAl, TiN, Ru, Mo, Rh or Ir.", "results": {"r²SCAN": {"the residual resistivity, in µΩ·cm": 12.5, "the same from each cell alone, µΩ·cm": [11.6, 12.5, 13.6], "the same from η of 0.2 to 0.6 eV, µΩ·cm": 13.2, "the same for the perfect crystal, which should give zero, µΩ·cm": 0.3, "states at the Fermi level, per eV and atom": 1.2, "the perfect crystal's states there": 1.1}, "PBEsol": {"the residual resistivity, in µΩ·cm": 12.8, "the same from each cell alone, µΩ·cm": [11.9, 12.7, 13.8], "the same from η of 0.2 to 0.6 eV, µΩ·cm": 13.5, "the same for the perfect crystal, which should give zero, µΩ·cm": 0.3, "states at the Fermi level, per eV and atom": 1.3, "the perfect crystal's states there": 1.2}, "LDA": {"the residual resistivity, in µΩ·cm": 12.7, "the same from each cell alone, µΩ·cm": [11.8, 12.6, 13.7], "the same from η of 0.2 to 0.6 eV, µΩ·cm": 13.4, "the same for the perfect crystal, which should give zero, µΩ·cm": 0.3, "states at the Fermi level, per eV and atom": 1.2, "the perfect crystal's states there": 1.2}}, "the methods' range, as % of their mean": 2, "the resistivity over the number of defects for each 100 of all the sites, µΩ·cm": {"r²SCAN": 4.3, "PBEsol": 4.4, "LDA": 4.4}, "each element's rough share of the states at the Fermi level within the atoms' spheres, in r²SCAN, %": {"Rh": 99, "I": 1}, "the relaxed cells, in PBEsol": {"density, g/cm³": 12.6, "the perfect crystal's density, g/cm³": 12.7, "swelling over the perfect crystal with as many sites, % by volume (unsure by 0.5 points or more)": 1.7, "the largest principal strain of any cell against the perfect crystal, at equal volumes, % (unsure by up to 2 points)": 0.1, "rms move of the atoms from their sites, Å": 0.05, "shortest and typical distance from an atom of the first element to the nearest of the second, Å": {"I–I": [3.13, 4.19], "I–Rh": [2.55, 2.67], "Rh–Rh": [2.6, 2.65]}}, "the first cell": {"vectors, Å": [[3.798, -9.5, 9.493], [3.794, -7.601, -11.391], [13.274, 5.695, 0.002]], "atoms, Å": [["Rh", 17.08, -3.76, -9.47], ["Rh", 17.1, -5.73, -7.53], ["Rh", 17.07, -7.61, -5.67], ["Rh", 15.18, -11.38, -3.79], ["Rh", 17.07, -9.49, -3.79], ["Rh", 18.96, -7.6, -3.78], ["Rh", 15.2, -13.2, -1.85], ["Rh", 17.09, -11.36, -1.89], ["Rh", 18.97, -9.48, -1.89], ["Rh", 11.41, -5.68, -9.47], ["Rh", 13.24, -3.74, -9.48], ["Rh", 15.17, -1.89, -9.48], ["Rh", 9.53, -9.5, -7.53], ["Rh", 11.4, -7.61, -7.55], ["Rh", 13.23, -5.7, -7.53], ["Rh", 15.17, -3.77, -7.55], ["Rh", 9.49, -11.41, -5.68], ["Rh", 11.4, -9.5, -5.67], ["Rh", 13.28, -7.61, -5.67], ["Rh", 15.17, -5.71, -5.68], ["Rh", 17.06, -3.81, -5.66], ["Rh", 9.48, -13.27, -3.8], ["Rh", 11.37, -11.38, -3.79], ["Rh", 13.28, -9.5, -3.79], ["Rh", 15.17, -7.6, -3.79], ["Rh", 17.07, -5.71, -3.78], ["Rh", 9.41, -15.12, -1.9], ["Rh", 11.38, -13.26, -1.89], ["Rh", 13.28, -11.38, -1.89], ["Rh", 15.18, -9.49, -1.9], ["Rh", 17.07, -7.59, -1.89], ["Rh", 15.17, -11.35, 0.02], ["Rh", 17.08, -9.48, 0.01], ["Rh", 18.97, -7.59, 0.01], ["Rh", 5.63, -7.55, -9.46], ["Rh", 7.59, -5.62, -9.4], ["Rh", 9.5, -3.76, -9.47], ["Rh", 5.65, -9.49, -7.54], ["Rh", 7.6, -7.56, -7.55], ["Rh", 9.51, -5.69, -7.57], ["Rh", 11.38, -3.79, -7.58], ["Rh", 13.27, -1.89, -7.59], ["Rh", 15.17, 0.01, -7.59], ["Rh", 5.7, -11.41, -5.66], ["Rh", 7.59, -9.5, -5.69], ["Rh", 9.49, -7.6, -5.68], ["Rh", 11.37, -5.7, -5.67], ["Rh", 13.26, -3.81, -5.69], ["Rh", 15.17, -1.92, -5.71], ["Rh", 7.59, -11.39, -3.79], ["Rh", 9.49, -9.5, -3.79], ["Rh", 11.38, -7.61, -3.78], ["Rh", 13.28, -5.71, -3.79], ["Rh", 15.17, -3.81, -3.79], ["Rh", 7.57, -13.26, -1.89], ["Rh", 9.49, -11.39, -1.9], ["Rh", 11.38, -9.5, -1.89], ["Rh", 13.28, -7.6, -1.9], ["Rh", 15.17, -5.71, -1.89], ["Rh", 17.07, -3.82, -1.89], ["Rh", 7.57, -15.16, 0.01], ["Rh", 9.48, -13.27, 0.01], ["Rh", 11.39, -11.39, 0.0], ["Rh", 13.28, -9.49, 0.0], ["Rh", 15.17, -7.6, -0.01], ["Rh", 17.07, -5.7, -0.01], ["Rh", 13.29, -11.39, 1.9], ["Rh", 15.16, -9.49, 1.88], ["Rh", 17.06, -7.59, 1.88], ["Rh", 3.78, -7.59, -7.58], ["Rh", 5.7, -5.68, -7.6], ["Rh", 7.6, -3.77, -7.58], ["Rh", 5.7, -7.61, -5.69], ["Rh", 7.6, -5.69, -5.68], ["Rh", 9.49, -3.8, -5.69], ["Rh", 11.37, -1.91, -5.7], ["Rh", 13.22, 0.01, -5.74], ["Rh", 5.71, -9.52, -3.79], ["Rh", 7.59, -7.61, -3.8], ["Rh", 9.49, -5.71, -3.79], ["Rh", 11.36, -3.83, -3.79], ["Rh", 13.22, -1.96, -3.8], ["Rh", 5.69, -11.39, -1.89], ["Rh", 7.59, -9.5, -1.9], ["Rh", 9.49, -7.61, -1.9], ["Rh", 11.38, -5.72, -1.9], ["Rh", 13.27, -3.83, -1.89], ["Rh", 15.16, -1.96, -1.86], ["Rh", 7.59, -11.39, 0.0], ["Rh", 9.49, -9.5, 0.0], ["Rh", 11.38, -7.61, 0.0], ["Rh", 13.27, -5.71, 0.0], ["Rh", 15.17, -3.83, 0.01], ["Rh", 7.59, -13.28, 1.89], ["Rh", 9.49, -11.39, 1.89], ["Rh", 11.39, -9.49, 1.89], ["Rh", 13.28, -7.6, 1.89], ["Rh", 15.17, -5.7, 1.89], ["Rh", 17.06, -3.8, 1.89], ["Rh", 13.3, -9.5, 3.78], ["Rh", 15.17, -7.59, 3.76], ["Rh", 17.04, -5.7, 3.77], ["Rh", 3.84, -5.71, -5.76], ["Rh", 5.71, -3.8, -5.72], ["Rh", 7.61, -1.91, -5.74], ["Rh", 3.84, -7.65, -3.79], ["Rh", 5.71, -5.72, -3.81], ["Rh", 7.6, -3.82, -3.82], ["Rh", 9.49, -1.92, -3.81], ["Rh", 11.38, -0.02, -3.81], ["Rh", 13.2, 1.93, -3.82], ["Rh", 5.71, -7.62, -1.89], ["Rh", 7.61, -5.75, -1.9], ["Rh", 9.48, -3.83, -1.9], ["Rh", 11.37, -1.97, -1.91], ["Rh", 13.2, -0.04, -1.86], ["Rh", 5.69, -9.5, 0.0], ["Rh", 7.6, -7.62, 0.0], ["Rh", 9.49, -5.72, 0.0], ["Rh", 11.37, -3.83, 0.0], ["Rh", 13.26, -1.94, 0.0], ["Rh", 15.15, -0.05, 0.0], ["Rh", 5.69, -11.37, 1.88], ["Rh", 7.59, -9.5, 1.89], ["Rh", 9.5, -7.61, 1.89], ["Rh", 11.38, -5.71, 1.89], ["Rh", 13.27, -3.81, 1.9], ["Rh", 15.18, -1.94, 1.9], ["Rh", 7.6, -11.39, 3.77], ["Rh", 9.49, -9.5, 3.77], ["Rh", 11.39, -7.6, 3.79], ["Rh", 13.28, -5.69, 3.78], ["Rh", 15.17, -3.8, 3.79], ["Rh", 13.32, -7.6, 5.65], ["Rh", 15.16, -5.67, 5.69], ["Rh", 17.05, -3.79, 5.67], ["Rh", 5.68, -13.25, 3.73], ["Rh", 3.83, -3.84, -3.88], ["Rh", 5.75, -1.89, -3.86], ["Rh", 7.62, -0.04, -3.88], ["Rh", 3.84, -5.74, -1.87], ["Rh", 5.77, -3.86, -1.89], ["Rh", 7.61, -1.91, -1.93], ["Rh", 9.52, -0.06, -1.91], ["Rh", 11.36, 1.9, -1.9], ["Rh", 13.24, 3.81, -1.92], ["Rh", 3.8, -7.62, 0.0], ["Rh", 5.72, -5.74, 0.01], ["Rh", 7.62, -3.85, 0.0], ["Rh", 9.48, -1.94, 0.0], ["Rh", 11.35, -0.08, -0.02], ["Rh", 13.24, 1.86, -0.02], ["Rh", 5.69, -7.61, 1.9], ["Rh", 7.61, -5.74, 1.9], ["Rh", 9.49, -3.82, 1.9], ["Rh", 11.37, -1.92, 1.91], ["Rh", 13.29, -0.09, 1.9], ["Rh", 5.68, -9.5, 3.78], ["Rh", 7.58, -7.59, 3.76], ["Rh", 9.49, -5.69, 3.78], ["Rh", 11.38, -3.79, 3.78], ["Rh", 13.28, -1.91, 3.81], ["Rh", 15.16, -0.03, 3.82], ["Rh", 5.64, -11.39, 5.64], ["Rh", 7.58, -9.46, 5.64], ["Rh", 9.46, -7.58, 5.63], ["Rh", 11.39, -5.65, 5.65], ["Rh", 13.28, -3.79, 5.69], ["Rh", 15.17, -1.9, 5.7], ["Rh", 13.31, -5.64, 7.59], ["Rh", 15.18, -3.75, 7.58], ["Rh", 1.83, -3.84, -1.88], ["Rh", 5.74, -0.02, -1.93], ["Rh", 3.8, -3.9, 0.02], ["Rh", 5.82, -1.94, 0.01], ["Rh", 7.61, -0.05, 0.04], ["Rh", 9.48, 1.91, 0.01], ["Rh", 11.38, 3.86, -0.04], ["Rh", 3.79, -5.74, 1.92], ["Rh", 5.76, -3.87, 1.9], ["Rh", 7.6, -1.95, 1.94], ["Rh", 9.45, -0.05, 1.92], ["Rh", 3.79, -7.6, 3.79], ["Rh", 5.7, -5.72, 3.8], ["Rh", 7.6, -3.81, 3.81], ["Rh", 9.48, -1.91, 3.82], ["Rh", 11.38, -0.05, 3.86], ["Rh", 5.69, -7.59, 5.68], ["Rh", 7.59, -5.67, 5.67], ["Rh", 9.49, -3.79, 5.69], ["Rh", 11.38, -1.92, 5.72], ["Rh", 5.61, -9.46, 7.56], ["Rh", 7.6, -7.52, 7.51], ["Rh", 9.46, -5.62, 7.59], ["Rh", 1.77, -1.89, 0.0], ["Rh", 5.76, 1.99, 0.04], ["Rh", 1.82, -3.87, 1.89], ["Rh", 5.78, 0.02, 1.95], ["Rh", 3.79, -3.88, 3.87], ["Rh", 3.8, -5.72, 5.72], ["Rh", 3.77, -7.57, 7.59], ["Rh", 20.85, -11.37, -1.9], ["I", 15.15, -0.03, -3.8], ["I", 11.39, -7.59, 7.56], ["I", 3.77, -2.1, -2.02], ["I", 11.38, 1.9, 1.95], ["I", 3.81, 0.32, -0.01], ["I", 3.79, -2.08, 2.02]]}, "run_times": ["relaxations with the learned potential PET-MAD, and not DFT, 4 runs (208 atoms): 34 to 40 s each on 4 vCPUs (AMD EPYC, Intel Xeon).", "PBEsol relaxation, in VASP, 4 runs (208 atoms): 1,520 to 4,085 s each on 32 vCPUs (AMD EPYC, Intel Xeon).", "r²SCAN single point with optical matrix elements, in VASP, 6 runs (208 atoms): 2,583 to 5,841 s each on 32 vCPUs (AMD EPYC, Intel Xeon).", "PBEsol single point with optical matrix elements, in VASP, 6 runs (208 atoms): 1,540 to 3,238 s each on 32 vCPUs (AMD EPYC, Intel Xeon).", "LDA single point with optical matrix elements, in VASP, 6 runs (208 atoms): 1,987 to 5,405 s each on 32 vCPUs (AMD EPYC)."]}